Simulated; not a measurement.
{"formula": "CsOsWO6", "space_group": "Imma", "property": "altermagnetism and spin splitting", "method": {"name": "r²SCAN", "program": "dft", "known_error": "Its classing of a given order agreed with a second analysis for all 137 antiferromagnets in our tests, and r²SCAN overstated the largest splitting by 40% in the one metal that we set against photoemission (Yang et al., arXiv:2405.12575)."}, "notes": ["The remaining notes are on the crystal's structure and ground state.", "With spin–orbit coupling a gap in r²SCAN is usually too narrow, so it needn't be nearer the real one than the gap without.", "The magnetic orders were compared without spin–orbit coupling, which is strong on Os, and can change which is lowest.", "r²SCAN can choose the wrong magnetic order, or give one to a crystal that really has none."], "caution": "The crystal's structure or ground state is in some doubt; see the notes after the results.", "structure": {"cell": {"a": 7.207, "b": 7.292, "c": 10.299}, "sites": [["Cs", "4e", 0, 0.25, 0.6208], ["Os", "4c", 0.25, 0.25, 0.25], ["W", "4a", 0, 0, 0], ["O", "4e", 0, 0.25, 0.3093], ["O", "4e", 0, 0.25, 0.938], ["O", "16j", 0.1875, 0.0639, 0.1211]], "relaxed_in": "r²SCAN", "starting_structure": "a calculated one from the Alexandria database"}, "values": {"is_altermagnet": true, "largest_spin_moment_within_a_sphere_μB": 1.13, "wave_type": "d", "mean_splitting_in_the_top_1_eV_of_filled_states_eV": 0.034, "mean_splitting_in_the_bottom_1_eV_of_empty_states_eV": 0.09, "largest_splitting_in_those_filled_states_eV": 0.27, "is_clearly_below_other_sorts_of_order": true, "best_other_order_less_best_altermagnet_meV_per_magnetic_atom": 3.5}, "ground_state": {"method": "r²SCAN", "program": "dft", "energy_above_hull_meV_per_atom": 0, "magnetic_order": "antiferromagnetic"}, "notes_on_the_results": {"notes": ["In the calculated order, spins are opposed in all of the Os–Os pairs at 3.60 Å. The real crystal's pattern can be another.", "It is an altermagnet, of d-wave type. No translation or inversion takes one spin's atoms to the other's, but a twofold rotation does. So the two spins' bands are split, with a sign that changes across two surfaces through Γ. Of the orders that were searched, the best that isn't an altermagnet lies 3.9 meV per Os higher. That compares the best order of each sort on the structure and k-points of the search's rougher runs, and so leaves out what each gains by relaxing. An order that alternates from cell to cell is no altermagnet. For each of the 4 distinct ways to double the cell, the one that is most like this order was also run, with no atom moved from this order's own relaxed structure. The lowest of those, which alternates across the (011) planes, lies 3.5 meV per Os higher. The energy that is given for the best other order counts the lowest of the doubled cells too.", "The splittings leave out spin–orbit coupling, and are between each band and the same band of the other spin at its k-point. A mean splitting is over a mesh of 251 k-points that is skewed to keep off the planes where symmetry allows no splitting. The largest splitting found in the top 1 eV of the filled states is 0.27 eV, between −0.56 and −0.29 eV from the valence top, at the zone-boundary point k = (0.5, 0, 0.5). Bands are paired in order of energy, which understates a splitting where they cross. Here k is in the reciprocal axes of the conventional cell. Spin–orbit coupling can quench or turn the moments of Os, so the real order is unsure.", "The remaining notes are on the crystal's structure and ground state.", "Without a U, the gap in r²SCAN of a compound with moments on an open d shell can be several times too narrow."]}, "run_times": {"this_property": ["r²SCAN single point with band energies (18 atoms, 5×5×5 k-mesh, bands at 125 k-points, spin-polarised): 29 s on 16 vCPUs (Intel Xeon).", "r²SCAN single point, 5 runs (spin-polarised): from 11 s (18 atoms, 4×4×4 k-mesh) to 35 s (36 atoms, 32 k-points) on 16 vCPUs (Intel Xeon), summing to 2.0 min.", "Together these used 39 vCPU-minutes."]}}